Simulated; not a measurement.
{"formula": "ZrGeO4", "space_group": "I4_1/a", "property": "relaxed structure and ground state", "method": {"name": "vdW-DF2", "program": "VASP 6.6.1", "in_general": "The crystal is relaxed with density functional theory in VASP, a plane-wave PAW code, using vdW-DF2, a nonlocal van der Waals functional, with spin. DFT starts from a learned potential's guess (PET-MAD or PET-OMat) where that lies near the starting structure, and from the starting structure too where the guess goes far. A few collinear magnetic orders are tried wherever a moment survives, and the relaxation keeps the starting symmetry unless such an order lowers it. All this is at 0 K, for perfectly ordered crystals, without zero-point energy, spin–orbit coupling or a Hubbard U. VASP gives the energies, forces and stresses, and our own optimiser moves the atoms and the cell, with the stress corrected for the finite cutoff."}, "structure": {"origin_choice": 2, "cell": {"a": 4.992, "c": 10.912}, "sites": [["Zr", "4a", 0, 0.25, 0.125], ["Ge", "4b", 0, 0.25, 0.625], ["O", "16f", 0.174, 0.0192, 0.2944]], "relaxed_in": "vdW-DF2", "starting_structure": "a measured one from the Crystallography Open Database", "before_relaxation": {"space_group": "I4_1/a", "origin_choice": 2, "cell": {"a": 4.866, "c": 10.55}, "sites": [["Zr", "4a", 0, 0.25, 0.125], ["Ge", "4b", 0, 0.25, 0.625], ["O", "16f", 0.1726, 0.0164, 0.2928]]}}, "values": {"volume_Å3_per_atom": 11.33, "density_g_per_cm3": 5.56, "formation_energy_eV_per_atom": -2.735, "band_gap_eV": 3.41, "least_direct_gap_eV": 3.53, "magnetic_order": "none"}, "measured": ["Measured at an unlisted temperature: a = 4.866 Å and c = 10.550 Å (Ennaciri et al., Materials Research Bulletin 19, 793, 1984; COD 1542115). The relaxed volume is 8.9% larger. In the measured cell, the relaxed fractional coordinates put every atom within 0.03 Å of its measured place."], "notes_on_the_results": {"notes": ["Relaxed ZrGeO₄: space group I4_1/a, 12 atoms in the primitive cell, 11.33 Å³ per atom, 5.56 g/cm³", "Neighbours: Zr has 8 O (4 at 2.18 and 4 at 2.34 Å) [ZrO₈ triangular dodecahedron]. Ge has 4 O at 1.83 Å [GeO₄ tetrahedron, angles 103 to 122°]. O has 1 Ge at 1.83 Å and 2 Zr at 2.18 and 2.34 Å. The shortest Zr–Ge distance is 3.53 Å, Zr–Zr 3.70 Å and Ge–Ge 3.70 Å.", "Formation energy: −2.735 eV per atom, from hcp Zr (space group P6_3/mmc), Ge (space group Fd-3m) and O₂ molecules.", "Magnetism: no moments survive from a start with parallel spins.", "Band gap (vdW-DF2): 3.41 eV, indirect, from Γ to a point near k = (0.56, 0.11, 0.03). The least direct gap is 3.53 eV, at a point near k = (0.58, 0.1, 0.03). Here k is in the reciprocal axes of the conventional cell."]}, "run_times": {"this_calculation": ["VASP, vdW-DF2 single point, 2 runs (12 atoms): 40 s (32 k-points, spin-polarised, light settings) and 67 s (144 k-points) on 16 vCPUs (AMD EPYC).", "The learned potential PET-OMat, finite-difference Hessian to precondition DFT's relaxation (12 atoms): 8 s on 4 vCPUs (Intel Xeon).", "VASP, vdW-DF2 relaxation (12 atoms, 32 k-points, 5 steps): 2.1 min on 16 vCPUs (AMD EPYC).", "VASP, vdW-DF2 single point with band energies (12 atoms, 75 k-points, bands at 130 k-points): 2.1 min on 16 vCPUs (AMD EPYC).", "Together these used 96 vCPU-minutes."]}}